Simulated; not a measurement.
{"formula": "VMnRu", "space_group": "P3m1", "property": "Bader charges", "method": {"name": "r²SCAN, with Bader's analysis of the density", "program": "our DFT code", "known_error": "In our tests on over 100 crystals, our DFT code's and VASP's mean charges of an element differed by 0.01 e in the median, and by about 0.3 e at most, in perchlorates, where our DFT code's match a calculation with all the electrons."}, "notes": ["Sites are numbered by element in the order of the structure's list, and are given only where an element's atoms differ by 0.05 e or more.", "A Bader charge is not an oxidation state: in a salt it's usually smaller, and in an alloy it also counts how the atoms share the space.", "Our own script averages the atoms' charges, and gives any maximum of the density on a bond between two like atoms of a non-metal or metalloid to those atoms.", "Electrons between the atoms, as in an electride, count as an atom's unless the density has a maximum there.", "The remaining notes are on the crystal's structure and ground state.", "r²SCAN can give a metal moments that are too large, or that the real one lacks, and can choose the wrong order.", "r²SCAN's large moments on Mn made several metals' volumes over 5% too large in our tests."], "caution": "The crystal's structure or ground state is in some doubt; see the notes after the results.", "values": {"mean_charges_e": {"V": 0.98, "Mn": 0.2, "Ru": -1.17}, "charges_of_unlike_sites_e": {"V1": 1.0, "V2": 0.95, "Mn1": -0.05, "Mn2": 0.45}, "mean_basin_volumes_Å3": {"V": 10.0, "Mn": 12.0, "Ru": 18.3}}, "structure": {"cell": {"a": 4.244, "c": 5.17}, "sites": [["V", "1a", 0, 0, 0], ["V", "1b", "1/3", "2/3", 0.3538], ["Mn", "1a", 0, 0, 0.4955], ["Mn", "1c", "2/3", "1/3", 0.6748], ["Ru", "1b", "1/3", "2/3", 0.8509], ["Ru", "1c", "2/3", "1/3", 0.1787]], "relaxed_in": "r²SCAN", "starting_structure": "a calculated one from the Alexandria database"}, "ground_state": {"method": "r²SCAN", "program": "our DFT code", "energy_above_hull_meV_per_atom": 43, "magnetic_order": "ferrimagnetic"}, "notes_on_the_results": {"notes": ["The remaining notes are on the crystal's structure and ground state.", "In its magnetic order, a distortion shifts atoms by up to 0.05 Å, which is averaged out in the structure that is given."]}, "run_times": {"this_property": ["Our DFT code, r²SCAN single point with Bader charges (24 atoms, 288 k-points, spin-polarised): 3.4 min on 16 vCPUs (AMD EPYC)."]}}